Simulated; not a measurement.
{"material": "amorphous Hf₇₃Lu₁₆Al₁₁ oxynitride with 50% N", "nominal_atomic_percent": {"Al": 4.41, "Hf": 29.29, "Lu": 6.42, "N": 29.94, "O": 29.94}, "how_its_cells_were_made": "The learned potential PET-MAD-S 1.6 cooled 6 melts of about 98 atoms (starting temperature 4100 to 4400 K) at 91 to 98 K/ps, with its pressure corrected to DFT's, to 45% of their starting temperature, and then to 300 K in a few ps. VASP, in r²SCAN+rVV10 without spin, then relaxed each glass's atoms and volume at 0 K. Springs kept the hot anions from pairing. So fast a quench leaves more disorder than a real glass has, and the composition may really crystallise or unmix.", "cell": "Number 1 of 6. One cell's values scatter about the glass's.", "atoms_in_the_cell": {"Al": 4, "Hf": 30, "Lu": 6, "N": 30, "O": 30}, "structure": {"method": "A learned potential's quench, last relaxed in r²SCAN+rVV10 by our DFT code.", "cubic_cell_side_angstrom": 10.809, "positions_angstrom": {"Al": [[2.02, 4.74, 5.01], [5.97, 5.83, 10.15], [3.06, 7.52, 6.53], [6.1, 1.09, 0.16]], "Hf": [[7.54, 5.56, 7.38], [6.28, 3.91, 2.03], [9.12, 2.52, 2.4], [5.06, 5.43, 5.39], [5.98, 0.53, 3.03], [1.08, 4.4, 1.48], [2.39, 9.3, 4.44], [5.51, 8.35, 4.13], [1.02, 9.95, 9.74], [0.39, 9.9, 6.68], [5.47, 0.24, 6.1], [8.41, 7.98, 5.11], [8.54, 6.56, 1.94], [8.7, 0.71, 8.72], [2.37, 1.53, 6.59], [5.96, 8.32, 7.49], [3.36, 7.1, 9.85], [8.58, 0.45, 5.37], [9.7, 4.86, 4.38], [0.34, 6.88, 10.58], [7.15, 3.21, 5.16], [3.54, 2.82, 0.46], [0.63, 2.23, 9.78], [3.82, 0.22, 9.16], [9.46, 10.07, 1.02], [8.61, 7.98, 9.06], [6.0, 2.71, 8.24], [3.61, 6.29, 2.06], [6.33, 8.77, 0.97], [10.18, 2.87, 6.9]], "Lu": [[2.64, 4.55, 8.37], [3.84, 2.78, 3.48], [8.86, 4.2, 10.37], [0.17, 6.65, 7.19], [3.24, 9.67, 1.4], [0.94, 1.43, 3.55]], "N": [[7.07, 1.54, 6.61], [8.69, 4.32, 6.17], [6.03, 4.2, 6.73], [6.43, 6.97, 5.89], [8.5, 8.18, 0.44], [9.43, 6.76, 3.83], [10.16, 5.59, 1.02], [6.75, 7.07, 8.91], [1.62, 6.42, 8.82], [2.06, 6.34, 0.68], [4.91, 7.29, 0.52], [4.08, 8.89, 5.52], [5.16, 9.55, 2.5], [5.56, 3.92, 4.04], [4.66, 2.05, 9.74], [1.39, 8.16, 5.98], [9.82, 0.7, 7.02], [8.11, 4.19, 3.27], [3.16, 5.64, 6.15], [8.88, 7.31, 6.94], [6.9, 9.77, 5.15], [1.89, 3.72, 10.37], [1.29, 2.83, 7.72], [1.44, 0.2, 5.33], [1.88, 10.81, 8.04], [10.08, 0.26, 10.2], [5.26, 1.88, 1.71], [9.55, 2.74, 8.82], [4.64, 1.01, 4.46], [4.37, 4.41, 1.44]], "O": [[10.69, 8.69, 8.58], [5.13, 10.34, 10.71], [9.68, 9.57, 5.16], [6.97, 4.4, 9.17], [2.27, 2.93, 4.98], [2.83, 8.1, 2.85], [7.73, 2.82, 0.98], [2.19, 0.8, 10.59], [2.87, 9.12, 10.07], [4.38, 5.32, 9.42], [7.75, 9.65, 8.36], [4.9, 6.51, 3.64], [9.57, 6.06, 9.17], [10.41, 2.91, 0.69], [0.45, 4.89, 5.81], [7.1, 5.47, 0.79], [7.64, 1.51, 3.73], [10.79, 3.6, 3.11], [7.08, 1.5, 9.54], [4.26, 1.64, 7.28], [9.77, 2.14, 4.85], [7.41, 10.73, 1.12], [4.11, 7.66, 7.96], [2.14, 10.64, 2.83], [2.24, 5.09, 3.27], [2.21, 2.56, 2.06], [5.11, 10.13, 7.91], [9.98, 0.58, 2.48], [0.38, 8.85, 0.61], [7.18, 7.92, 2.8]]}}, "density": {"method": "The volume that VASP's r²SCAN+rVV10 gave after the learned potential's quench.", "known_error": "It was 4% from the measured density (root mean square) in 45 oxide glasses and dense films.", "g_per_cm3": 9.75}, "thermal_conductivity": {"method": "Calculated by the harmonic theory of Allen and Feldman, in r²SCAN+rVV10 without spin, by our plane-wave PAW DFT code. That relaxed the cell's atoms again at its volume, to 0.003 eV/Å, and found its force constants by perturbation theory, at 500 eV and Γ. They were interpolated to 4×4×4 wavevectors, with the long-ranged forces of the Born charges. A mode's diffusivity sums its couplings to the others by the heat flux, and we gave that sum's delta function a Gaussian's standard deviation of 1.1 meV, which is four spacings of the lower half of the modes. The modes have Bose–Einstein statistics, and the structure is frozen at every temperature. Anharmonicity, the long free paths of sound waves, any electrons' heat and a film's interfaces are left out.", "known_error": "It usually reads low, and it failed its check on films. For about 55 bulk oxide glasses at room temperature, it gave a median 0.8 of the measured value, and 0.65 to 1.1 for eight in ten. About a quarter of those were measured as diffusivities, which we multiplied by our own heat capacities. For 19 oxide and nitride films the median was 0.8 too, but that range was 0.5 to 1.6, and it predicted the changes between one laboratory's films no better than assuming none. In–Zn and In–Ga–Zn oxides read 0.45 to 0.75, and no oxide of Hf or Zr could be checked. Other temperatures are nearly unchecked, and the cold values can be much lower still, as Si₃N₄'s was at 100 K.", "at_300_k_w_per_m_k": 0.8, "along_x_y_and_z_at_300_k_w_per_m_k": [0.812, 0.794, 0.794], "by_temperature_w_per_m_k": {"100 K": 0.402, "150 K": 0.544, "200 K": 0.655, "250 K": 0.739, "300 K": 0.8, "400 K": 0.878, "500 K": 0.922, "600 K": 0.948}}, "dielectric_response": {"method": "Perturbation theory in r²SCAN+rVV10 by our DFT code, on a shifted 2×2×2 mesh, with the ions' part from the harmonic modes at Γ. One soft mode can dominate that part in a cell.", "known_error": "These weren't themselves checked against measurements. In 356 oxide cells both constants were a median 2% above those of a method in VASP, whose static constant erred by about 25% against measured oxides. That one was 1.6 to 1.8 times too high for five of nine films with much La or Zr, and only 0.4 to 0.6 of the four highest measured constants, those of Nb₂O₅, SrTa₂O₆, LaLuO₃ and a bismuth borate.", "electronic_dielectric_constant": 5.79, "static_dielectric_constant": 25.3, "mean_born_charges_e": {"Al": 3.12, "Hf": 4.79, "Lu": 3.81, "N": -3.26, "O": -2.71}}, "run_times": ["r²SCAN+rVV10 relaxation, perturbation theory with a field and Allen–Feldman sums in our DFT code (100 atoms): 981 s on 16 vCPUs (AMD EPYC)."]}